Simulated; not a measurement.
{"formula": "K2Ag2NpTe4", "space_group": "C2/m", "property": "orbital make-up of the electronic states", "method": {"name": "r²SCAN+rVV10, with Löwdin's projections of the states", "program": "our DFT code", "known_error": "In our tests on 61 crystals, our DFT code and VASP agreed within 0.05 eV on a centre and 1 point on a share nine times in ten, but another choice of orbitals often changes a share by 10 to 60% of itself, and typically moves a centre by 0.1 eV, or by 0.3 for an early metal's d and 0.7 for a metal's p."}, "notes": ["Our DFT code projects the states on free atoms' orbitals, made orthogonal by Löwdin's method, and our own script averages over energy, so counts and shares are approximate.", "A shell's centre is the mean energy of the middle 80% of its filled states, over all its element's atoms, and its marks are the means around their 10% and 90% points. Its count includes its share of the bonds, so a formally empty shell has one too.", "Energies are from the valence-band top, and states are counted down to −12 eV, or −17 for K 3p, Np 6d, Te 5s and Te 5p. A shell may have gaps between its marks, so its centre is a mean and needn't be a level. Weight in a distant band can pull a mark far out, and the centre too.", "In reality the 5f states of Np are much changed by spin–orbit coupling and by correlation, which are left out, so their figures are only a rough guide.", "The shares of the highest filled and the lowest empty state are means over any states that are degenerate with them. Those within 0.3 eV can differ, since a flatter band nearby can outweigh that state.", "The rest of the states lies in shells that aren't named, such as most elements' outer s, or in no orbital, as between the atoms. Most metals' empty p shells aren't projected on, so their neighbours' counts and shares take in part of that weight.", "The d shell of Np is wide enough to take in part of the neighbours' states, so its weight in the filled states can be too high.", "These states are calculated without spin–orbit coupling, which would split Te 5p.", "The remaining notes are on the crystal's structure and ground state.", "A partly filled 5f shell has several states in r²SCAN, and a calculation can end in one that is up to 0.1 eV per atom above the lowest, with another gap and another ranking of the magnetic orders.", "The ground state's moments on neptunium are the spins alone, without the orbital moments that spin–orbit coupling brings. The real moments on neptunium, and their order, may be quite different, or they may vanish.", "r²SCAN+rVV10 can choose the wrong magnetic order, or give one to a crystal that really has none."], "caution": "The crystal's structure or ground state is in some doubt; see the notes after the results.", "values": {"filled_shells": {"K 3p": {"electrons_per_atom": 6.0, "centre_eV": -14.25, "lower_mark_eV": -14.3, "upper_mark_eV": -14.2}, "Ag 4d": {"electrons_per_atom": 9.9, "centre_eV": -4.15, "lower_mark_eV": -4.8, "upper_mark_eV": -2.5}, "Np 6d": {"electrons_per_atom": 2.4, "centre_eV": null, "lower_mark_eV": null, "upper_mark_eV": -1.3}, "Np 5f": {"electrons_per_atom": 4.0, "centre_eV": -1.25, "lower_mark_eV": -1.9, "upper_mark_eV": -0.7}, "Te 5s": {"electrons_per_atom": 1.7, "centre_eV": -10.73, "lower_mark_eV": -11.1, "upper_mark_eV": -8.8}, "Te 5p": {"electrons_per_atom": 4.7, "centre_eV": -2.16, "lower_mark_eV": -4.3, "upper_mark_eV": -0.7}}, "shares_within_0.3_eV_of_the_valence_band_top_percent": {"Te 5p": 65, "Ag 4d": 14, "Np 5f": 14, "Np 6d": 5, "the rest": 2}, "shares_within_0.3_eV_of_the_conduction_band_bottom_percent": {"Np 5f": 74, "Te 5p": 19, "Np 6d": 2, "Ag 4d": 2, "Te 5s": 1, "the rest": 3}, "shares_of_the_highest_filled_state_percent": {"Te 5p": 57, "Np 5f": 30, "Ag 4d": 12, "the rest": 1}, "shares_of_the_lowest_empty_state_percent": {"Np 5f": 79, "Te 5p": 15, "Ag 4d": 1, "Te 5s": 1, "the rest": 4}}, "structure": {"cell": {"a": 16.156, "b": 4.454, "c": 8.398, "beta": 110.59}, "sites": [["K", "4i", 0.1332, 0, 0.5735], ["Ag", "4i", 0.3149, 0, 0.0118], ["Np", "2a", 0, 0, 0], ["Te", "4i", 0.1982, 0, 0.2056], ["Te", "4i", 0.488, 0, 0.2465]], "relaxed_in": "r²SCAN+rVV10", "starting_structure": "a calculated one from the Alexandria database"}, "ground_state": {"method": "r²SCAN+rVV10", "program": "our DFT code", "energy_above_hull_meV_per_atom": 0, "magnetic_order": "antiferromagnetic"}, "notes_on_the_results": {"notes": ["Part of Np 6d lies far down, among the s bands, which pull its lower mark down to −10.5 eV, and can pull its centre too, which comes out at −3.38 eV, so neither is given as a value.", "The highest energy at which K 3p holds most of the states is −14.20 eV, and the next band begins 2.70 eV above that.", "The remaining notes are on the crystal's structure and ground state.", "The ground state's band edges weren't searched for again with spin–orbit coupling, so its gap with that may be too wide.", "In r²SCAN+rVV10, a gap as narrow as this crystal's is often half the real one, or less."]}, "run_times": {"this_property": ["Our DFT code, r²SCAN+rVV10 single point with density of states, with its SCF unconverged (18 atoms, 4×4×4 k-mesh, 448-point k-mesh for the density of states, spin-polarised): 14 min on 16 vCPUs (Intel Xeon).", "Our DFT code, r²SCAN+rVV10 single point with density of states (18 atoms, 4×4×4 k-mesh, 448-point k-mesh for the density of states, spin-polarised): 18 min on 32 vCPUs (Intel Xeon).", "Together these used 14 vCPU-hours."]}}